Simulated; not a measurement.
{"series": "the step X–H → H in one of that atom's back bonds (X is the site's own atom), at the dangling bonds in a stack of SiO₂ on strained Si₀.₅Ge₀.₅(001)", "what_changes": "the site", "about": "These values are gathered from the members' own records, and the series may have further members that aren't given here. A pair of members is compared in the methods that have both. The methods disagree on it if two put it in opposite orders, each by more than any stated margin, and it's otherwise too close to tell if one is within that margin. Signs are counted likewise. A percentage is null where the mean size is within the margin. Agreement between methods doesn't show that they're right.", "quantities": [{"quantity": "the barrier from the start, in eV", "methods_and_checks": ["Plane-wave PAW DFT, with waves that fade out about a cutoff of 510 eV and end at 561, the one k-point (¼, ¼, ¼) and 0.01 eV of Gaussian smearing. A learned potential proposed each route, and r²SCAN and HSE06 each relaxed its ends and its elastic band, unless a member's note says otherwise. The other hybrids are single points on HSE06's path, and the other functionals on r²SCAN's. Each member has its own lowest route, so the partner atoms can differ, as well as what the series changes. A route has a start and an end. Each is this route's own local minimum, with the reactants or the products side by side, and their lowest form can lie well under it. Against 10 measured activation energies of H₂'s reaction with dangling bonds and of the H's loss, with zero-point terms, HSE06 was 0.35 eV off on average (16% of their size). That missed our marks, but beat predicting no change between like cases. The others' mean misses were: HISS 0.36 eV (17%), r²SCAN 0.39 eV (18%). At the Si and Ge of a channel, its barriers counted from H₂ in the gas were on average 0.33 eV too low (21%), and its energies to free an H atom 0.48 eV too high (18%). Some of the measured barriers count from H₂ dissolved in the oxide, which could move that first error by 0.1 eV (6%) either way. Those are all in Si, SiGe, SiC or SiO₂, and no other material's, passivant's or step's energy was checked. On SiO₂ on strained Si₀.₅Ge₀.₅(001): The disorder of so small a cell leaves a built-in field of about 0.5 V/nm in the film, in HSE06, which shifts its levels with depth."], "members": [{"member": "a dangling bond on Si, backed by one Ge, one O and one Si, at H111, 0.7 Å into the Si₀.₅Ge₀.₅ from interface 2, strained Si₀.₅Ge₀.₅(001) under SiO₂", "HSE06": 1.92, "HISS": 2.16, "r²SCAN": 1.83, "RPBE": 1.7}, {"member": "a dangling bond on Si, backed by two Si and one Ge (a centre of the Pb family), at H106, 0.9 Å into the Si₀.₅Ge₀.₅ from interface 1, strained Si₀.₅Ge₀.₅(001) under SiO₂", "HSE06": 1.75, "HISS": 1.95, "r²SCAN": 1.69, "RPBE": 1.58}, {"member": "a dangling bond on Si, backed by two Si and one Ge (a model of the Pb1 centre), at H109, 1.0 Å into the Si₀.₅Ge₀.₅ from interface 1, strained Si₀.₅Ge₀.₅(001) under SiO₂", "note": "In HSE06 and r²SCAN the end lies under 0.03 eV below the top, and so is hardly a minimum.", "HSE06": 1.92, "HISS": 2.09, "r²SCAN": 1.88, "RPBE": 1.77}], "agreement": {"margin": 0.05, "all methods": {"on_each_member's_sign": {"agree": 3, "disagree": 0}, "on_each_pair's_order": {"agree": 2, "disagree": 1}}, "HISS against HSE06": {"on_each_member's_sign": {"agree": 3, "disagree": 0}, "on_each_pair's_order": {"agree": 2, "disagree": 0, "too_close_to_tell": 1}, "mean_difference": 0.203, "mean_absolute_difference_as_percent_of_the_mean_size": 10.9, "mean_absolute_difference_in_changes_between_members_as_percent_of_their_mean_size": 41.2}, "r²SCAN against HSE06": {"on_each_member's_sign": {"agree": 3, "disagree": 0}, "on_each_pair's_order": {"agree": 2, "disagree": 0, "too_close_to_tell": 1}, "mean_difference": -0.0633, "mean_absolute_difference_as_percent_of_the_mean_size": 3.4, "mean_absolute_difference_in_changes_between_members_as_percent_of_their_mean_size": 29.4}, "RPBE against HSE06": {"on_each_member's_sign": {"agree": 3, "disagree": 0}, "on_each_pair's_order": {"agree": 2, "disagree": 0, "too_close_to_tell": 1}, "mean_difference": -0.18, "mean_absolute_difference_as_percent_of_the_mean_size": 9.7, "mean_absolute_difference_in_changes_between_members_as_percent_of_their_mean_size": 41.2}}}, {"quantity": "the reverse barrier, in eV", "methods_and_checks": ["Plane-wave PAW DFT, with waves that fade out about a cutoff of 510 eV and end at 561, the one k-point (¼, ¼, ¼) and 0.01 eV of Gaussian smearing. A learned potential proposed each route, and r²SCAN and HSE06 each relaxed its ends and its elastic band, unless a member's note says otherwise. The other hybrids are single points on HSE06's path, and the other functionals on r²SCAN's. Each member has its own lowest route, so the partner atoms can differ, as well as what the series changes. A route has a start and an end. Each is this route's own local minimum, with the reactants or the products side by side, and their lowest form can lie well under it. Against 10 measured activation energies of H₂'s reaction with dangling bonds and of the H's loss, with zero-point terms, HSE06 was 0.35 eV off on average (16% of their size). That missed our marks, but beat predicting no change between like cases. The others' mean misses were: HISS 0.36 eV (17%), r²SCAN 0.39 eV (18%). At the Si and Ge of a channel, its barriers counted from H₂ in the gas were on average 0.33 eV too low (21%), and its energies to free an H atom 0.48 eV too high (18%). Some of the measured barriers count from H₂ dissolved in the oxide, which could move that first error by 0.1 eV (6%) either way. Those are all in Si, SiGe, SiC or SiO₂, and no other material's, passivant's or step's energy was checked. On SiO₂ on strained Si₀.₅Ge₀.₅(001): The disorder of so small a cell leaves a built-in field of about 0.5 V/nm in the film, in HSE06, which shifts its levels with depth."], "members": [{"member": "a dangling bond on Si, backed by one Ge, one O and one Si, at H111, 0.7 Å into the Si₀.₅Ge₀.₅ from interface 2, strained Si₀.₅Ge₀.₅(001) under SiO₂", "HSE06": 0.06, "HISS": 0.11, "r²SCAN": 0.04, "RPBE": 0.02}, {"member": "a dangling bond on Si, backed by two Si and one Ge (a centre of the Pb family), at H106, 0.9 Å into the Si₀.₅Ge₀.₅ from interface 1, strained Si₀.₅Ge₀.₅(001) under SiO₂", "HSE06": 0.1, "HISS": 0.15, "r²SCAN": 0.07, "RPBE": 0.03}, {"member": "a dangling bond on Si, backed by two Si and one Ge (a model of the Pb1 centre), at H109, 1.0 Å into the Si₀.₅Ge₀.₅ from interface 1, strained Si₀.₅Ge₀.₅(001) under SiO₂", "note": "In HSE06 and r²SCAN the end lies under 0.03 eV below the top, and so is hardly a minimum.", "HSE06": 0.03, "HISS": 0.08, "r²SCAN": 0.02, "RPBE": 0.01}], "agreement": {"margin": 0.05, "all methods": {"on_each_member's_sign": {"agree": 0, "disagree": 0, "too_close_to_tell": 3}, "on_each_pair's_order": {"agree": 0, "disagree": 0, "too_close_to_tell": 3}}, "HISS against HSE06": {"on_each_member's_sign": {"agree": 2, "disagree": 0, "too_close_to_tell": 1}, "on_each_pair's_order": {"agree": 1, "disagree": 0, "too_close_to_tell": 2}, "mean_difference": 0.05, "mean_absolute_difference_as_percent_of_the_mean_size": 78.9, "mean_absolute_difference_in_changes_between_members_as_percent_of_their_mean_size": null}, "r²SCAN against HSE06": {"on_each_member's_sign": {"agree": 1, "disagree": 0, "too_close_to_tell": 2}, "on_each_pair's_order": {"agree": 0, "disagree": 0, "too_close_to_tell": 3}, "mean_difference": -0.02, "mean_absolute_difference_as_percent_of_the_mean_size": 31.6, "mean_absolute_difference_in_changes_between_members_as_percent_of_their_mean_size": null}, "RPBE against HSE06": {"on_each_member's_sign": {"agree": 0, "disagree": 0, "too_close_to_tell": 3}, "on_each_pair's_order": {"agree": 0, "disagree": 0, "too_close_to_tell": 3}, "mean_difference": -0.0433, "mean_absolute_difference_as_percent_of_the_mean_size": 68.4, "mean_absolute_difference_in_changes_between_members_as_percent_of_their_mean_size": null}}}, {"quantity": "the reaction energy, in eV", "methods_and_checks": ["Plane-wave PAW DFT, with waves that fade out about a cutoff of 510 eV and end at 561, the one k-point (¼, ¼, ¼) and 0.01 eV of Gaussian smearing. A learned potential proposed each route, and r²SCAN and HSE06 each relaxed its ends and its elastic band, unless a member's note says otherwise. The other hybrids are single points on HSE06's path, and the other functionals on r²SCAN's. Each member has its own lowest route, so the partner atoms can differ, as well as what the series changes. A route has a start and an end. Each is this route's own local minimum, with the reactants or the products side by side, and their lowest form can lie well under it. Against 10 measured activation energies of H₂'s reaction with dangling bonds and of the H's loss, with zero-point terms, HSE06 was 0.35 eV off on average (16% of their size). That missed our marks, but beat predicting no change between like cases. The others' mean misses were: HISS 0.36 eV (17%), r²SCAN 0.39 eV (18%). At the Si and Ge of a channel, its barriers counted from H₂ in the gas were on average 0.33 eV too low (21%), and its energies to free an H atom 0.48 eV too high (18%). Some of the measured barriers count from H₂ dissolved in the oxide, which could move that first error by 0.1 eV (6%) either way. Those are all in Si, SiGe, SiC or SiO₂, and no other material's, passivant's or step's energy was checked. On SiO₂ on strained Si₀.₅Ge₀.₅(001): The disorder of so small a cell leaves a built-in field of about 0.5 V/nm in the film, in HSE06, which shifts its levels with depth."], "members": [{"member": "a dangling bond on Si, backed by one Ge, one O and one Si, at H111, 0.7 Å into the Si₀.₅Ge₀.₅ from interface 2, strained Si₀.₅Ge₀.₅(001) under SiO₂", "HSE06": 1.86, "HISS": 2.06, "r²SCAN": 1.79, "RPBE": 1.67}, {"member": "a dangling bond on Si, backed by two Si and one Ge (a centre of the Pb family), at H106, 0.9 Å into the Si₀.₅Ge₀.₅ from interface 1, strained Si₀.₅Ge₀.₅(001) under SiO₂", "HSE06": 1.65, "HISS": 1.8, "r²SCAN": 1.62, "RPBE": 1.55}, {"member": "a dangling bond on Si, backed by two Si and one Ge (a model of the Pb1 centre), at H109, 1.0 Å into the Si₀.₅Ge₀.₅ from interface 1, strained Si₀.₅Ge₀.₅(001) under SiO₂", "note": "In HSE06 and r²SCAN the end lies under 0.03 eV below the top, and so is hardly a minimum.", "HSE06": 1.89, "HISS": 2.01, "r²SCAN": 1.86, "RPBE": 1.76}], "agreement": {"margin": 0.05, "all methods": {"on_each_member's_sign": {"agree": 3, "disagree": 0}, "on_each_pair's_order": {"agree": 2, "disagree": 0, "too_close_to_tell": 1}}, "HISS against HSE06": {"on_each_member's_sign": {"agree": 3, "disagree": 0}, "on_each_pair's_order": {"agree": 2, "disagree": 0, "too_close_to_tell": 1}, "mean_difference": 0.157, "mean_absolute_difference_as_percent_of_the_mean_size": 8.7, "mean_absolute_difference_in_changes_between_members_as_percent_of_their_mean_size": 33.3}, "r²SCAN against HSE06": {"on_each_member's_sign": {"agree": 3, "disagree": 0}, "on_each_pair's_order": {"agree": 2, "disagree": 0, "too_close_to_tell": 1}, "mean_difference": -0.0433, "mean_absolute_difference_as_percent_of_the_mean_size": 2.4, "mean_absolute_difference_in_changes_between_members_as_percent_of_their_mean_size": 16.7}, "RPBE against HSE06": {"on_each_member's_sign": {"agree": 3, "disagree": 0}, "on_each_pair's_order": {"agree": 2, "disagree": 0, "too_close_to_tell": 1}, "mean_difference": -0.14, "mean_absolute_difference_as_percent_of_the_mean_size": 7.8, "mean_absolute_difference_in_changes_between_members_as_percent_of_their_mean_size": 37.5}}}, {"quantity": "the top's height over the separated reactants, with the site neutral, any molecule in the gas and any carrier at the band edge of Si₀.₅Ge₀.₅, in eV", "methods_and_checks": ["Plane-wave PAW DFT, with waves that fade out about a cutoff of 510 eV and end at 561, the one k-point (¼, ¼, ¼) and 0.01 eV of Gaussian smearing. A learned potential proposed each route, and r²SCAN and HSE06 each relaxed its ends and its elastic band, unless a member's note says otherwise. The other hybrids are single points on HSE06's path, and the other functionals on r²SCAN's. Each member has its own lowest route, so the partner atoms can differ, as well as what the series changes. A route has a start and an end. Each is this route's own local minimum, with the reactants or the products side by side, and their lowest form can lie well under it. Against 10 measured activation energies of H₂'s reaction with dangling bonds and of the H's loss, with zero-point terms, HSE06 was 0.35 eV off on average (16% of their size). That missed our marks, but beat predicting no change between like cases. The others' mean misses were: HISS 0.36 eV (17%), r²SCAN 0.39 eV (18%). At the Si and Ge of a channel, its barriers counted from H₂ in the gas were on average 0.33 eV too low (21%), and its energies to free an H atom 0.48 eV too high (18%). Some of the measured barriers count from H₂ dissolved in the oxide, which could move that first error by 0.1 eV (6%) either way. Those are all in Si, SiGe, SiC or SiO₂, and no other material's, passivant's or step's energy was checked. On SiO₂ on strained Si₀.₅Ge₀.₅(001): The disorder of so small a cell leaves a built-in field of about 0.5 V/nm in the film, in HSE06, which shifts its levels with depth."], "members": [{"member": "a dangling bond on Si, backed by one Ge, one O and one Si, at H111, 0.7 Å into the Si₀.₅Ge₀.₅ from interface 2, strained Si₀.₅Ge₀.₅(001) under SiO₂", "HSE06": 1.92, "HISS": 2.16, "r²SCAN": 1.83, "RPBE": 1.69}, {"member": "a dangling bond on Si, backed by two Si and one Ge (a centre of the Pb family), at H106, 0.9 Å into the Si₀.₅Ge₀.₅ from interface 1, strained Si₀.₅Ge₀.₅(001) under SiO₂", "HSE06": 1.75, "HISS": 1.95, "r²SCAN": 1.69, "RPBE": 1.58}, {"member": "a dangling bond on Si, backed by two Si and one Ge (a model of the Pb1 centre), at H109, 1.0 Å into the Si₀.₅Ge₀.₅ from interface 1, strained Si₀.₅Ge₀.₅(001) under SiO₂", "note": "In HSE06 and r²SCAN the end lies under 0.03 eV below the top, and so is hardly a minimum.", "HSE06": 1.92, "HISS": 2.09, "r²SCAN": 1.88, "RPBE": 1.76}], "agreement": {"margin": 0.05, "all methods": {"on_each_member's_sign": {"agree": 3, "disagree": 0}, "on_each_pair's_order": {"agree": 2, "disagree": 1}}, "HISS against HSE06": {"on_each_member's_sign": {"agree": 3, "disagree": 0}, "on_each_pair's_order": {"agree": 2, "disagree": 0, "too_close_to_tell": 1}, "mean_difference": 0.203, "mean_absolute_difference_as_percent_of_the_mean_size": 10.9, "mean_absolute_difference_in_changes_between_members_as_percent_of_their_mean_size": 41.2}, "r²SCAN against HSE06": {"on_each_member's_sign": {"agree": 3, "disagree": 0}, "on_each_pair's_order": {"agree": 2, "disagree": 0, "too_close_to_tell": 1}, "mean_difference": -0.0633, "mean_absolute_difference_as_percent_of_the_mean_size": 3.4, "mean_absolute_difference_in_changes_between_members_as_percent_of_their_mean_size": 29.4}, "RPBE against HSE06": {"on_each_member's_sign": {"agree": 3, "disagree": 0}, "on_each_pair's_order": {"agree": 2, "disagree": 0, "too_close_to_tell": 1}, "mean_difference": -0.187, "mean_absolute_difference_as_percent_of_the_mean_size": 10.0, "mean_absolute_difference_in_changes_between_members_as_percent_of_their_mean_size": 41.2}}}]}